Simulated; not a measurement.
{"formula": "Rb2CaPuO6", "space_group": "Fm-3m", "property": "magnetic ground state among collinear orders", "method": {"name": "r²SCAN", "program": "dft", "known_error": "On compounds of Ce, Yb and the actinides in our tests, it told rightly whether a magnet has a net moment or is an antiferromagnet in 29 of 41, and gave moments to 30 of 43 that have no magnetic order."}, "notes": ["The values leave out spin–orbit coupling.", "The ground state's two gaps alone don't show whether spin–orbit coupling has inverted the bands.", "Where empty 5f levels set the gap, that in r²SCAN can be far narrower than a hybrid functional's, and we haven't tested it against measurement.", "With spin–orbit coupling a gap in r²SCAN is usually too narrow, unless the bands are inverted, so it needn't be nearer the real one than the gap without."], "values": {"magnetic_order": "none", "kind_of_order_is_decided_in_this_method": true, "net_moment_μB_per_formula_unit": 0.0}, "structure": {"cell": {"a": 8.636}, "sites": [["Rb", "8c", 0.25, 0.25, 0.25], ["Ca", "4a", 0, 0, 0], ["Pu", "4b", 0.5, 0.5, 0.5], ["O", "24e", 0.2725, 0, 0]], "relaxed_in": "r²SCAN", "starting_structure": "a calculated one from the Alexandria database"}, "ground_state": {"method": "r²SCAN", "program": "dft", "energy_above_hull_meV_per_atom": 44}, "notes_on_the_results": {"notes": ["No moments survive from a start with parallel spins. The first, coarse run had moments, which died in the relaxation."]}}